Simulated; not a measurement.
{"formula": "ZrN", "space_group": "Fm-3m", "property": "relaxed structure and ground state", "method": {"name": "rVV10", "program": "VASP 6.6.1", "in_general": "The crystal is relaxed with density functional theory in VASP, a plane-wave PAW code, using rVV10, a nonlocal van der Waals functional, with spin. DFT starts from a learned potential's guess (PET-MAD or PET-OMat) where that lies near the starting structure, and from the starting structure too where the guess goes far. A few collinear magnetic orders are tried wherever a moment survives, and the relaxation keeps the starting symmetry unless such an order lowers it. All this is at 0 K, for perfectly ordered crystals, without zero-point energy, spin–orbit coupling or a Hubbard U. VASP gives the energies, forces and stresses, and our own optimiser moves the atoms and the cell, with the stress corrected for the finite cutoff."}, "values": {"volume_Å3_per_atom": 12.41, "density_g_per_cm3": 7.04, "formation_energy_eV_per_atom": -1.784, "band_gap_eV": 0.0, "magnetic_order": "none"}, "structure": {"cell": {"a": 4.631}, "sites": [["Zr", "4a", 0, 0, 0], ["N", "4b", 0.5, 0.5, 0.5]], "relaxed_in": "rVV10", "starting_structure": "a measured one from the Crystallography Open Database", "before_relaxation": {"space_group": "Fm-3m", "cell": {"a": 4.578}, "sites": [["Zr", "4a", 0, 0, 0], ["N", "4b", 0.5, 0.5, 0.5]]}}, "measured": ["Measured at an unlisted temperature: a = 4.578 Å (Monatshefte für Chemie 106, 1137, 1975; COD 1538058). The relaxed volume is 3.5% larger."], "notes_on_the_results": {"notes": ["Relaxed ZrN: space group Fm-3m, 2 atoms in the primitive cell, 12.41 Å³ per atom, 7.04 g/cm³", "Neighbours: Zr has 6 N at 2.32 Å and 12 Zr at 3.27 Å [ZrN₆ octahedron]. N has 6 Zr at 2.32 Å.", "Formation energy: −1.784 eV per atom, from hcp Zr (space group P6_3/mmc) and N₂ molecules.", "Magnetism: no moments. No lower state came from starting with parallel spins.", "Band gap (rVV10): none, so it is a metal. The density of states at the Fermi level, averaged over about 0.1 eV, is 0.35 per eV per atom."]}, "run_times": {"this_calculation": ["VASP, rVV10 single point, 3 runs (2 atoms, light settings): from 9 s (12×12×12 k-mesh) to 19 s (12×12×12 k-mesh, spin-polarised) on 16 vCPUs, summing to 38 s.", "The learned potential PET-OMat, finite-difference Hessian to precondition DFT's relaxation, 2 runs (2 atoms): 8 to 11 s each on 4 vCPUs (Intel Xeon).", "VASP, rVV10 relaxation, 2 runs (2 atoms, 3 steps): 34 s (12×12×12 k-mesh) and 36 s (16×16×16 k-mesh) on 16 vCPUs (AMD EPYC).", "VASP, rVV10 single point with band energies (2 atoms, 12×12×12 k-mesh, bands at 145 k-points): 24 s on 16 vCPUs (Intel Xeon).", "Together these used 36 vCPU-minutes."]}}